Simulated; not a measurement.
{"formula": "Fe2As", "space_group": "P4/nmm", "property": "sound speeds, the Debye temperature, and rough estimates of the thermal conductivity", "method": {"name": "Christoffel's equation for sound, starting from the crystal as relaxed in r²SCAN+D4", "program": "dft", "run_in": "r²SCAN+D4", "by_quantity": ["Debye temperature, longitudinal speed of sound, transverse speed of sound: r²SCAN+D4, from the elastic constants"], "in_general": "The elastic constants, from strained cells in the ground state's own method, give the speeds and the Debye temperature. Cahill's model gives the conductivity of a glass, and Slack's formula a rough one for the crystal, with no scattering calculated and the anharmonicity guessed from Poisson's ratio. In our test on 51 measured crystals, with r²SCAN's elastic constants, Slack's was typically off by a factor of 2.6, either way. The ground state's own program gives the stresses. Our own scripts fit the elastic constants to them, and apply the published formulas."}, "structure": {"origin_choice": 2, "cell": {"a": 3.811, "c": 5.704}, "sites": [["Fe", "2a", 0.75, 0.25, 0], ["Fe", "2c", 0.25, 0.25, 0.2809], ["As", "2c", 0.25, 0.25, 0.718]], "relaxed_in": "r²SCAN+D4", "starting_structure": "a measured one from the Crystallography Open Database"}, "values": {"longitudinal_sound_speed_of_a_polycrystal_in_km/s": 4.53, "shear_sound_speed_of_a_polycrystal_in_km/s": 2.09, "Debye_mean_of_the_sound_speeds_in_km/s": 2.33, "highest_sound_speed_in_any_direction_in_km/s": 5.24, "lowest_sound_speed_in_any_direction_in_km/s": 1.63, "acoustic_impedance_of_a_polycrystal_in_MRayl": 33.9, "Debye_temperature_from_the_elastic_constants_in_K": 289, "least_lattice_thermal_conductivity_at_300_K_by_Cahill's_model_in_W/(m_K)": 0.77, "lattice_thermal_conductivity_at_300_K_by_Slack's_formula_in_W/(m_K)": null}, "notes_on_the_results": {"notes": ["Sound, from the elastic constants by the DFT code's r²SCAN+D4: in a polycrystal 4.53 km/s lengthwise and 2.09 in shear, from a bulk modulus of 110 GPa, a shear modulus of 32.6 GPa and a density of 7.48 g/cm³. Its acoustic impedance is 33.9 MRayl.", "The three waves' speeds in km/s are 4.45, 2.69 and 1.63 along a; 5.24, 1.63 and 1.63 along c. Over all directions they range from 1.63 to 5.24.", "Debye temperature: 289 K, from a mean speed of 2.33 km/s, which is over the single crystal's directions and weights the slowest waves most.", "Cahill's model gives 0.77 W/(m K) at 300 K for the conductivity that its lattice would have as a glass, which is roughly the least that it could have.", "In r²SCAN+D4 it is a metal, whose electrons carry and scatter heat, so Slack's estimate is left out.", "A scan of these strained cells with the program dftd4 found no sharp step in D4."]}, "run_times": {"this_calculation": ["r²SCAN+D4 relaxation in a fixed cell for the elastic constants, 5 runs (12 atoms, 1,944 k-points, spin-polarised): from 2.4 min (4 steps) to 8.8 min (5 steps) on 16 vCPUs, summing to 23 min.", "dftd4, D4 dispersion coefficients under strain (12 atoms): 1 s on 4 vCPUs (AMD EPYC).", "Together these used 6.2 vCPU-hours."]}}